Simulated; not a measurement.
{"material": "amorphous SiO₂/largely crystalline HfO₂ with an oxide layer of 75% Ti and 25% Dy", "family": "dipole layers between amorphous silica and largely crystalline hafnia", "design": {"dopant": "Dy", "codopant": "Ti", "share": 75}, "added_cations_1e14_per_cm2": {"Dy": 1.81, "Ti": 5.44}, "method": "Learned potentials made this structure. NEP89 quenched the two films, and PET-MAD relaxed them, and then, with every mass set to 25 u, melted the middle of the stack at 5000 K, held it at 3200 K for 4.5 ps, cooled it to 1400 K in 9 ps and then to 100 K, and relaxed it. r²SCAN in our DFT code at 500 eV (PAW, Γ point, dipole correction) then relaxed it for up to 12 steps, towards 0.12 eV/Å. Atoms tagged 0 stayed where the potentials put them, and those tagged 2 moved as one body. The undoped stacks' and crystalline oxides' values were calculated beforehand in our DFT code, with the same PAW files. A threshold shift is the vacuum step of a blank, which is the same stack with a layer of HfO₂, less this stack's. The learned potential is poor for open 4f shells, so it melted Y in place of Dy, and only the DFT relaxation tells the two apart. There Dy is trivalent, with its 4f electrons held in the core, so their levels are left out of the gap.", "check_against_measurements": "This method missed its check: for six elements, differences between mean shifts were 0.32 V off, where 0.25 was allowed and predicting no change gives 0.44. That supports a large change's direction, and not its size. The other quantities are unchecked. Measured with Dy alone, in other stacks: about −0.25 V from a 1 nm cap, of which an unknown share reached the interface (Van Elshocht et al., Journal of Vacuum Science and Technology B 27, 209, 2009). Measured with Ti alone, in other stacks: about +0.25 V for 1 nm of its oxide (Maeng et al., Applied Physics Letters 96, 082905, 2010).", "limits": "There is no silicon channel, gate metal or fixed charge, and the layer was put at the interface by hand. The potentials have no explicit long-range electrostatics. PET-MAD's energies favour large dipoles more than r²SCAN's do, so it probably exaggerates differences between layers. The slab's free faces can set its gap. The melt's height is fixed by an assumed volume for each oxide, which the added thickness mostly repeats.", "note": "This is one small glass. Its step scatters from glass to glass by 0.6 to 1.2 V, depending on the layer, so only the mean of many is a prediction. A state's shares are as our DFT code divides it among the atoms, and another division would give other shares.", "caution": "Some of these results are doubtful; see the notes after them.", "zero_of_the_shifts": "The blank only adds HfO₂ to HfO₂, which should shift nothing, yet its vacuum step lies 0.26 ± 0.05 V from that of the stack with no layer, for an unknown cause. So the zero of these shifts is unsure by about that much, and those from the blank were mostly more negative than the measured ones. This layer's mean shift is negative from the blank and positive from the stack with no layer, so the calculation doesn't show which way it moves a threshold.", "threshold_shift_of_all_cells_V": {"mean": -0.011, "standard_error": 0.064, "cells": 127, "mean_from_the_stack_with_no_layer": 0.257}, "r2SCAN": {"vacuum_step_hafnia_less_silica_eV": -0.28, "slab_gap_eV": 2.784, "highest_filled_state_shares": {"O": 0.94, "Si": 0.0, "Hf": 0.05, "Dy": 0.0, "Ti": 0.02}, "lowest_empty_state_shares": {"O": 0.22, "Si": 0.01, "Hf": 0.01, "Dy": 0.0, "Ti": 0.75}, "threshold_shift_V": -0.695, "largest_force_left_eV_per_angstrom": 0.072, "dopants": {"Dy": {"effective_coordination_number": 4.48, "oxygen_bond_angstrom": 2.237, "share_of_its_oxygens_on_Si": 0.33, "share_of_its_oxygens_on_Hf": 0.67}, "Ti": {"effective_coordination_number": 4.05, "oxygen_bond_angstrom": 1.851, "share_of_its_oxygens_on_Si": 0.2, "share_of_its_oxygens_on_Hf": 0.68}}, "Si_O_Si_bridges": 43, "oxygens_on_one_Si": 10, "O_O_bonds": 0}, "structure_from_the_learned_potentials": {"cell_angstrom": [10.5, 10.5, 29.0], "elements": "O O O O O O Si O Si Si Si O O O O O Si Si Si O O O O O O Si Si Si O O O Si O O O O Si O O O O Si O O O O Si Si O O Si Si O O Si O O O O O Si Si Si Si O O O Si O O O Si O O Hf O O Hf O Hf O O O Hf O Hf O O O O Hf O Hf Hf Hf Hf O O O O O O Hf O O O Hf O Hf O O O O Hf O O Hf Hf O O O Hf O O Hf O Hf O O O Hf Hf O O O Hf Hf O O O O Hf O O O O O Dy O O O O O O Ti O O O O Ti Ti Ti O O Ti Ti Dy", "tags": "10111001101101000101001001100010000101111001000010001111001111100101010121112212222122111221211121121122211112112222121221122112211122122111222111111111111111111111111", "positions_angstrom": [[8.057, 2.449, 10.008], [5.072, 6.774, 6.443], [6.11, 4.071, 9.149], [7.705, 4.67, 11.338], [1.512, 8.314, 11.832], [7.881, 7.636, 6.106], [1.552, 8.604, 6.449], [7.433, 10.418, 9.378], [4.775, 4.992, 9.412], [4.148, 9.952, 6.281], [1.01, 1.93, 14.953], [5.554, 6.231, 10.14], [2.979, 3.093, 6.351], [3.449, 2.298, 12.289], [3.766, 5.393, 8.173], [9.77, 1.144, 8.538], [4.413, 2.364, 6.582], [8.718, 8.309, 11.807], [8.202, 1.289, 8.942], [3.893, 4.271, 10.583], [1.189, 4.68, 7.932], [5.832, 3.13, 6.274], [1.726, 0.419, 11.867], [2.469, 7.542, 7.313], [9.342, 5.638, 5.385], [2.0, 6.969, 11.089], [3.307, 0.767, 11.802], [9.357, 4.074, 5.832], [6.7, 7.83, 8.298], [0.802, 9.751, 7.312], [1.166, 6.623, 9.762], [0.252, 5.694, 8.793], [4.373, 0.968, 5.734], [9.897, 6.681, 7.793], [2.63, 5.498, 5.85], [5.745, 8.816, 10.54], [3.447, 0.871, 8.735], [7.53, 8.847, 12.752], [0.538, 9.82, 9.862], [5.878, 2.764, 11.389], [10.051, 4.552, 12.674], [7.42, 2.819, 6.554], [1.883, 1.278, 8.552], [4.881, 4.374, 13.15], [0.444, 3.66, 5.744], [4.423, 2.023, 8.17], [1.805, 4.212, 6.476], [0.62, 0.262, 8.552], [8.223, 8.264, 15.67], [3.784, 10.035, 7.874], [9.432, 7.019, 6.253], [6.34, 7.835, 6.72], [4.181, 10.349, 12.842], [9.797, 5.019, 9.942], [7.04, 8.862, 9.52], [3.402, 7.457, 10.451], [8.34, 2.939, 5.146], [7.462, 1.465, 7.487], [5.003, 7.484, 12.558], [3.799, 0.578, 10.279], [4.494, 3.474, 11.894], [9.23, 5.232, 11.476], [4.909, 7.452, 10.941], [3.541, 6.37, 6.898], [8.438, 3.956, 7.23], [8.338, 8.253, 10.246], [2.795, 9.296, 5.576], [6.957, 3.536, 10.457], [5.598, 9.187, 6.156], [9.855, 9.464, 12.207], [0.24, 7.899, 5.709], [0.802, 9.678, 11.436], [7.642, 3.085, 21.836], [5.922, 10.117, 18.54], [2.627, 3.742, 16.373], [2.027, 5.873, 12.27], [7.642, 10.086, 21.837], [3.803, 1.331, 22.333], [1.552, 3.412, 14.411], [1.138, 6.58, 23.428], [7.686, 1.333, 23.793], [10.17, 6.582, 22.034], [10.169, 3.082, 22.036], [7.572, 3.161, 19.678], [2.433, 4.831, 23.804], [1.138, 3.08, 23.429], [3.541, 8.271, 20.246], [8.845, 4.834, 20.104], [8.367, 1.278, 20.169], [7.685, 4.832, 23.791], [6.393, 3.079, 23.423], [3.366, 9.994, 18.136], [9.056, 4.831, 22.321], [2.06, 3.288, 19.648], [4.596, 1.326, 18.255], [7.522, 9.92, 19.773], [10.492, 1.33, 23.849], [3.16, 7.011, 17.954], [6.264, 7.964, 19.831], [5.246, 1.33, 23.854], [5.668, 9.264, 14.752], [1.002, 8.58, 19.648], [1.139, 10.079, 23.429], [10.491, 4.832, 23.85], [2.392, 6.584, 21.847], [6.195, 2.31, 18.64], [2.157, 6.547, 19.695], [0.858, 4.929, 19.875], [0.951, 5.414, 13.855], [10.168, 10.08, 22.038], [1.062, 3.79, 17.702], [3.768, 1.191, 20.188], [4.916, 10.08, 22.041], [6.392, 6.579, 23.422], [2.433, 1.334, 23.806], [5.245, 8.329, 23.854], [4.655, 8.309, 18.517], [9.056, 1.331, 22.321], [1.181, 1.427, 19.641], [2.391, 3.085, 21.846], [7.643, 6.584, 21.836], [6.784, 9.717, 16.543], [4.55, 3.915, 15.903], [2.433, 8.333, 23.803], [3.805, 8.33, 22.332], [8.856, 8.41, 20.248], [9.934, 8.274, 18.431], [5.245, 4.83, 23.854], [7.685, 8.332, 23.791], [0.905, 0.45, 14.342], [2.179, 10.26, 19.784], [9.937, 4.913, 18.215], [10.491, 8.329, 23.851], [4.916, 3.08, 22.041], [2.082, 5.582, 15.649], [6.393, 10.079, 23.423], [9.056, 8.33, 22.321], [8.661, 3.214, 17.901], [8.433, 9.636, 18.011], [2.925, 8.426, 15.613], [4.917, 6.579, 22.04], [3.803, 4.83, 22.333], [2.391, 10.086, 21.847], [3.362, 4.922, 20.191], [0.462, 8.874, 16.751], [0.625, 6.617, 17.993], [7.208, 3.145, 15.09], [10.001, 9.27, 14.857], [9.235, 6.801, 12.042], [8.429, 6.708, 18.308], [5.158, 0.638, 16.378], [6.102, 7.849, 17.129], [8.153, 0.574, 15.821], [10.078, 2.393, 15.548], [7.739, 6.649, 16.363], [0.526, 7.261, 14.628], [6.388, 5.004, 19.62], [3.403, 2.96, 18.138], [9.134, 5.476, 16.306], [7.331, 6.428, 19.895], [1.726, 7.367, 16.305], [5.826, 4.317, 14.765], [6.549, 5.885, 15.211], [2.309, 1.711, 15.972], [5.713, 9.084, 13.043], [8.408, 2.348, 16.161], [3.502, 10.398, 15.201]]}, "structure_after_r2SCAN": {"cell_angstrom": [10.5, 10.5, 29.0], "elements": "O O O O O O Si O Si Si Si O O O O O Si Si Si O O O O O O Si Si Si O O O Si O O O O Si O O O O Si O O O O Si Si O O Si Si O O Si O O O O O Si Si Si Si O O O Si O O O Si O O Hf O O Hf O Hf O O O Hf O Hf O O O O Hf O Hf Hf Hf Hf O O O O O O Hf O O O Hf O Hf O O O O Hf O O Hf Hf O O O Hf O O Hf O Hf O O O Hf Hf O O O Hf Hf O O O O Hf O O O O O Dy O O O O O O Ti O O O O Ti Ti Ti O O Ti Ti Dy", "tags": "10111001101101000101001001100010000101111001000010001111001111100101010121112212222122111221211121121122211112112222121221122112211122122111222111111111111111111111111", "positions_angstrom": [[8.037, 2.442, 10.008], [5.072, 6.774, 6.443], [6.091, 4.05, 9.125], [7.667, 4.684, 11.288], [1.531, 8.332, 11.827], [7.881, 7.636, 6.106], [1.552, 8.604, 6.449], [7.426, 10.42, 9.372], [4.765, 4.977, 9.404], [4.148, 9.952, 6.281], [0.889, 1.813, 14.914], [5.542, 6.216, 10.126], [2.979, 3.093, 6.351], [3.412, 2.279, 12.258], [3.766, 5.393, 8.173], [9.77, 1.144, 8.538], [4.413, 2.364, 6.582], [8.685, 8.274, 11.793], [8.202, 1.289, 8.942], [3.86, 4.243, 10.54], [1.189, 4.68, 7.932], [5.832, 3.13, 6.274], [1.669, 0.441, 11.834], [2.469, 7.542, 7.313], [9.342, 5.638, 5.385], [1.976, 6.968, 11.083], [3.258, 0.751, 11.786], [9.357, 4.074, 5.832], [6.7, 7.83, 8.298], [0.802, 9.751, 7.312], [1.129, 6.657, 9.752], [0.252, 5.694, 8.793], [4.373, 0.968, 5.734], [9.897, 6.681, 7.793], [2.63, 5.498, 5.85], [5.709, 8.808, 10.503], [3.447, 0.871, 8.735], [7.493, 8.801, 12.741], [0.524, 9.802, 9.847], [5.847, 2.766, 11.38], [9.979, 4.486, 12.639], [7.42, 2.819, 6.554], [1.883, 1.278, 8.552], [4.767, 4.379, 13.113], [0.444, 3.66, 5.744], [4.423, 2.023, 8.17], [1.805, 4.212, 6.476], [0.62, 0.262, 8.552], [8.066, 8.186, 15.655], [3.784, 10.035, 7.874], [9.432, 7.019, 6.253], [6.34, 7.835, 6.72], [4.101, 10.31, 12.818], [9.801, 4.989, 9.919], [7.021, 8.868, 9.516], [3.377, 7.428, 10.418], [8.34, 2.939, 5.146], [7.462, 1.465, 7.487], [4.962, 7.464, 12.523], [3.788, 0.56, 10.272], [4.442, 3.46, 11.862], [9.202, 5.203, 11.44], [4.883, 7.438, 10.911], [3.541, 6.37, 6.898], [8.438, 3.956, 7.23], [8.309, 8.24, 10.234], [2.795, 9.296, 5.576], [6.928, 3.526, 10.445], [5.598, 9.187, 6.156], [9.824, 9.426, 12.173], [0.24, 7.899, 5.709], [0.773, 9.67, 11.427], [7.336, 2.956, 21.768], [5.669, 9.998, 18.498], [2.461, 3.652, 16.351], [1.962, 5.858, 12.244], [7.336, 9.957, 21.769], [3.497, 1.202, 22.266], [1.394, 3.315, 14.389], [0.832, 6.451, 23.361], [7.38, 1.204, 23.726], [9.864, 6.453, 21.967], [9.863, 2.953, 21.969], [7.325, 3.019, 19.603], [2.127, 4.702, 23.737], [0.832, 2.951, 23.361], [3.278, 8.139, 20.168], [8.57, 4.703, 20.031], [8.114, 1.154, 20.109], [7.379, 4.703, 23.724], [6.087, 2.95, 23.355], [3.118, 9.866, 18.059], [8.75, 4.702, 22.253], [1.794, 3.157, 19.586], [4.334, 1.206, 18.2], [7.272, 9.801, 19.719], [10.186, 1.201, 23.781], [2.896, 6.904, 17.886], [6.008, 7.833, 19.761], [4.94, 1.2, 23.786], [5.525, 9.162, 14.715], [0.733, 8.461, 19.604], [0.833, 9.95, 23.361], [10.185, 4.702, 23.783], [2.086, 6.455, 21.779], [5.95, 2.162, 18.58], [1.881, 6.411, 19.648], [0.581, 4.788, 19.831], [0.865, 5.363, 13.822], [9.862, 9.951, 21.97], [0.848, 3.714, 17.626], [3.494, 1.056, 20.118], [4.61, 9.951, 21.974], [6.086, 6.45, 23.354], [2.127, 1.205, 23.738], [4.939, 8.2, 23.786], [4.411, 8.201, 18.461], [8.75, 1.202, 22.254], [0.919, 1.294, 19.525], [2.085, 2.956, 21.778], [7.337, 6.455, 21.768], [6.581, 9.636, 16.531], [4.394, 3.833, 15.885], [2.127, 8.204, 23.735], [3.499, 8.201, 22.264], [8.591, 8.288, 20.178], [9.686, 8.155, 18.38], [4.939, 4.701, 23.786], [7.379, 8.203, 23.723], [0.862, 0.307, 14.321], [1.918, 10.136, 19.708], [9.687, 4.792, 18.159], [10.185, 8.2, 23.783], [4.61, 2.951, 21.974], [1.943, 5.502, 15.611], [6.087, 9.95, 23.356], [8.75, 8.201, 22.253], [8.435, 3.083, 17.825], [8.209, 9.549, 17.964], [2.75, 8.308, 15.558], [4.611, 6.45, 21.972], [3.497, 4.701, 22.265], [2.085, 9.957, 21.779], [3.084, 4.806, 20.109], [0.293, 8.764, 16.735], [0.375, 6.496, 17.956], [7.064, 3.074, 14.999], [9.881, 9.143, 14.844], [9.226, 6.772, 11.998], [8.189, 6.592, 18.251], [4.944, 0.519, 16.329], [5.884, 7.76, 17.073], [7.913, 0.499, 15.772], [9.928, 2.204, 15.479], [7.537, 6.569, 16.312], [0.349, 7.163, 14.573], [6.128, 4.87, 19.509], [3.18, 2.862, 18.106], [8.909, 5.371, 16.253], [7.06, 6.291, 19.823], [1.588, 7.26, 16.327], [5.666, 4.246, 14.745], [6.354, 5.832, 15.144], [2.184, 1.623, 15.941], [5.661, 9.059, 13.024], [8.238, 2.249, 16.086], [3.311, 10.285, 15.129]]}, "notes_on_the_results": {"known_limit": "Where our DFT code holds a lanthanide's 4f shell in the core, it uses pslibrary's PAW files with an added f projector. That projector was set by agreement with VASP, so a repeat in VASP isn't wholly independent. "}, "run_times": ["melt and quench of 2 cells with the learned potential PET-MAD, 64 runs (167 atoms): 2,048 to 5,146 s each on 4 vCPUs (AMD EPYC, Intel Xeon).", "r²SCAN relaxation in our DFT code, 127 runs (167 atoms): 100 to 1,174 s each on 16 vCPUs (AMD EPYC, Intel Xeon).", "HSE06 single point in our DFT code, 4 runs (167 atoms): 507 to 1,115 s each on 16 vCPUs (AMD EPYC, Intel Xeon)."]}